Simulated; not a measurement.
{"formula": "SnGe2Se3", "space_group": "P3m1", "property": "lattice thermal conductivity", "of": {"temperature_K": 300}, "method": {"name": "the phonons' Boltzmann equation with three-phonon, four-phonon and isotope scattering, and wave-like tunnelling between branches, on forces from r²SCAN+rVV10", "program": "The DFT code, phono3py 4.13 and FourPhonon 1.3, with our own scripts for the force constants", "known_error": "In our test of r²SCAN near 300 K on 7 crystals with such strongly damped phonons, it was typically a factor of 1.4 from the measured value, and mostly too low."}, "notes": ["Sn and Ge are ordered here on sites with like surroundings, over which a real sample may mix them at random. The conductivity is the ordered model's. Scattering by disorder is left out, so the disordered alloy's may be several times lower, above all where it mixes unlike masses.", "The conductivity is a mean over directions, for the perfect lattice as it is at 0 K, whether or not that survives to this temperature.", "The force constants were fitted to the forces in 186 randomly displaced supercells, with Born charges found by perturbation theory with r²SCAN.", "The strongest bonds set the cubic forces' share, which says little of a loosely held atom.", "The carriers' medians are weighted by the heat that each mode carries, and that of the free path needn't be the product of the other two. These medians follow whichever modes still carry the heat, so more scattering can raise them.", "Branches are counted from the lowest at each wavevector.", "The phonons' mesh has 2,023 wavevectors, and a listed mode's share of the heat is that of all its equivalent wavevectors together. The modes nearest Γ also stand for the longer waves that the mesh misses, so their shares, and those of the lowest frequencies, depend on the mesh.", "Tunnelling between branches is in the conductivity, and is left out of the shares of the heat and of the medians.", "An element's sites are numbered in the order in which the structure lists them.", "Wavevectors q are in the reciprocal axes of the conventional cell.", "The values leave out spin–orbit coupling."], "caution": "Some of these results are doubtful; see the notes after them.", "values": {"conductivity_W_per_m_K": 1.5, "conductivity_by_axis_W_per_m_K": {"a": 1.6, "b": 1.6, "c": 1.1}, "isotopically_pure_conductivity_W_per_m_K": 1.5, "conductivity_in_100_nm_grains_W_per_m_K": 1.3, "conductivity_by_axis_within_one_100_nm_grain_W_per_m_K": {"a": 1.5, "b": 1.5, "c": 0.91}, "frequency_below_which_heat_is_carried_in_100_nm_grains_cm-1": {"50%": 58, "90%": 135}, "percent_of_heat_by_the_lowest_three_branches_in_100_nm_grains": 49, "lattice_thermal_diffusivity_mm2_per_s": 0.87, "isochoric_heat_capacity_MJ_per_m3_K": 1.66, "heat_carriers": {"median_free_path_nm": 5.2, "median_speed_km_per_s": 1.7, "median_lifetime_ps": 2.9, "percent_of_heat_capacity_that_carries_half_the_heat": 3.2}, "frequency_below_which_heat_is_carried_cm-1": {"50%": 52, "90%": 131}, "percent_of_heat_by_frequency_cm-1": {"0 to 20": 15, "20 to 40": 24, "40 to 60": 19, "60 to 80": 16, "80 to 100": 7, "100 to 120": 4, "120 to 140": 7, "140 to 160": 4, "over 160": 3}, "percent_of_heat_by_branch": {"1": 18, "2": 20, "3": 17, "4": 6, "5": 5, "6": 4, "7 to 18": 29}, "modes_that_carry_the_most_heat": [{"branch": 3, "at": "q = (1/17, 0, 0)", "equivalent_wavevectors": 6, "frequency_cm-1": 23, "speed_km_per_s": 4.3, "lifetime_ps": 12, "percent_of_heat": 3.2}, {"branch": 2, "at": "q = (1/17, 0, 0)", "equivalent_wavevectors": 6, "frequency_cm-1": 13, "speed_km_per_s": 2.9, "lifetime_ps": 26, "percent_of_heat": 3.0}, {"branch": 1, "at": "q = (1/17, 0, 0)", "equivalent_wavevectors": 6, "frequency_cm-1": 13, "speed_km_per_s": 2.5, "lifetime_ps": 32, "percent_of_heat": 2.9}, {"branch": 3, "at": "q = (0, 1/17, 1/7)", "equivalent_wavevectors": 6, "frequency_cm-1": 27, "speed_km_per_s": 3.5, "lifetime_ps": 15, "percent_of_heat": 2.2}, {"branch": 1, "at": "q = (0, 1/17, 1/7)", "equivalent_wavevectors": 6, "frequency_cm-1": 14, "speed_km_per_s": 2.9, "lifetime_ps": 18, "percent_of_heat": 1.8}, {"branch": 3, "at": "q = (0, 0, 1/7)", "equivalent_wavevectors": 2, "frequency_cm-1": 14, "speed_km_per_s": 3.2, "lifetime_ps": 46, "percent_of_heat": 1.8}, {"branch": 2, "at": "q = (1/17, 1/17, 1/7)", "equivalent_wavevectors": 12, "frequency_cm-1": 25, "speed_km_per_s": 3.2, "lifetime_ps": 7.6, "percent_of_heat": 1.4}, {"branch": 1, "at": "q = (1/17, 1/17, 1/7)", "equivalent_wavevectors": 12, "frequency_cm-1": 19, "speed_km_per_s": 2.2, "lifetime_ps": 13, "percent_of_heat": 1.1}], "heat_capacity_weighted_anharmonic_linewidth_percent_of_frequency": 5.0, "cubic_forces_at_classical_thermal_displacements_percent_of_harmonic": 22, "four_phonon_percent_of_heat_carrying_phonons_scattering": 11, "tunnelling_percent_of_conductivity": 19}, "structure": {"cell": {"a": 4.005, "c": 10.487}, "sites": [["Sn", "1a", 0, 0, 0], ["Ge", "1b", "1/3", "2/3", 0.3425], ["Ge", "1c", "2/3", "1/3", 0.659], ["Se", "1a", 0, 0, 0.5326], ["Se", "1b", "1/3", "2/3", 0.8497], ["Se", "1c", "2/3", "1/3", 0.2155]], "relaxed_in": "r²SCAN+rVV10", "starting_structure": "a calculated one from the Open Quantum Materials Database"}, "ground_state": {"method": "r²SCAN+rVV10", "program": "dft", "energy_above_hull_meV_per_atom": 63, "magnetic_order": "none"}, "notes_on_the_results": {"notes": ["The conductivity would be 11% higher without four-phonon scattering, and 2% lower in the relaxation-time approximation.", "Our own correction for the longest sound waves, which phono3py's mesh samples poorly, gives 7% of the conductivity.", "The grains' walls are taken to scatter every phonon. The conductivity in grains includes 0.27 W/(m K) of tunnelling, which was calculated again with the walls' scattering added to the modes' widths. The values by axis within one grain include tunnelling.", "Tunnelling isn't calculated again for the mean values without four-phonon scattering and with one isotope of each element, but is held at 0.27 W/(m K).", "By the fitted force constants, the lowest optical mode at Γ is 52 cm⁻¹, moving the atoms mostly perpendicular to c, with 36% of its kinetic energy on Ge (29% on Ge1), 36% on Sn and 28% on Se (18% on Se2); and the lowest mode of the waves that double the cell, at A, is 32 cm⁻¹, moving the atoms mostly perpendicular to c, with 36% of its kinetic energy on Ge (34% on Ge1), 33% on Se (18% on Se3 and 14% on Se2) and 31% on Sn. Under 40 cm⁻¹ the fit can be off by tens of cm⁻¹, and can hide a weak instability. A mode can be low because its atoms are heavy, so these shares needn't show which atom is held most loosely.", "At 300 K its phonons are strongly damped. Heat then also shifts their frequencies, which is left out, and can change the value by a third or more.", "A separate calculation of its harmonic spectrum, by frozen waves, found no imaginary mode at its own wavevectors.", "The remaining notes are on the crystal's structure and ground state.", "In r²SCAN+rVV10, a gap as narrow as this crystal's is often half the real one, or less."]}, "run_times": {"this_property": ["Drawing of randomly displaced supercells: 1 s on 4 vCPUs (AMD EPYC).", "r²SCAN+rVV10 single point, 4 runs: from 16 s (18 atoms, 18 k-points) to 26 s (30 atoms, 8 k-points) on 4 vCPUs (AMD EPYC), summing to 84 s.", "r²SCAN+rVV10 single point, 186 runs: from 6 s (18 atoms, 32 k-points) to 26 s (30 atoms, 36 k-points) on 16 vCPUs (AMD EPYC), summing to 47 min.", "r²SCAN DFPT permittivity and Born charges with their ground state (6 atoms, 243 k-points, 1,125-point k-mesh for the density and further k-points of its own for the field's response): 2.0 min on 16 vCPUs (AMD EPYC).", "phono3py and FourPhonon, phonon Boltzmann transport with three-phonon scattering and randomly sampled four-phonon processes, after a fit of force constants to given forces (6 atoms, 2,023 three-phonon q-points): 3.8 min on 16 vCPUs (AMD EPYC).", "Together these used 14 vCPU-hours."]}}